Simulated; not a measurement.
{"formula": "MnCoNiGe", "space_group": "F-43m", "property": "magnetic ground state among collinear orders", "method": {"name": "r²SCAN", "program": "dft", "known_error": "On metals of V to Ni other than oxides and halides in our tests, it told rightly whether a magnet has a net moment or is an antiferromagnet in 82 of 96, made strong magnets' net moments 14% too large on average, and gave moments to 13 of 22 that have no magnetic order. Its competing phases and elements may have used any of our builds. Put on one zero, their energies agreed within 0.13 meV per atom in nine of ten, but about one magnetic run in fifty ended in another state."}, "notes": ["The moments are spins alone, and a site's is that within a sphere whose radius is about 0.4 of its atom's shortest bond.", "The polarisation is averaged over about 0.1 eV.", "Moments that are too large can reverse the polarisation's sign, as they do in iron.", "r²SCAN puts the magnetic metals Cr, Fe and Co too low in energy beside many of their compounds, so one that has been made can seem unstable, most of all where that element is among its competing phases.", "In our tests r²SCAN made most magnetic metals' net moments too large, a few by over half. A weak moment can be several times too large, and even a large one may not be real."], "caution": "Some of these results are doubtful; see the notes after them.", "values": {"magnetic_order": "ferromagnetic", "kind_of_order_is_decided_in_this_method": true, "net_moment_μB_per_formula_unit": 5.97, "magnetisation_T": 1.44, "site_moments_μB": {"Mn": 3.64, "Co": 1.57, "Ni": 0.73}, "spin_polarisation_at_fermi_level_percent": 36, "list_of_orders": [{"order": "parallel spins", "energy_meV_per_magnetic_atom": 0}, {"order": "spins opposed in 1/4 of the Co–Mn pairs at 2.50 Å, none of the Mn–Mn pairs at 4.09 Å and half of the Co–Co pairs at 4.09 Å", "energy_meV_per_magnetic_atom": 51}, {"order": "spins opposed in 1/4 of the Co–Mn pairs at 2.50 Å, half of the Mn–Mn pairs at 4.09 Å and none of the Co–Co pairs at 4.09 Å", "energy_meV_per_magnetic_atom": 68}]}, "measured": ["Measured on MnGeCoNi (alloy, Fm-3m): ordered moment 2.95 μB (for Mn, 6 K, neutron powder diffraction).", "Measured on MnGeCoNi (alloy, Fm-3m): ordered moment 0.97 μB (for Co, 6 K, neutron powder diffraction).", "Measured on MnGeCoNi (alloy, Fm-3m): saturation moment per atom 1.025 μB (5 K, magnetisation isotherm to 50 kOe)."], "structure": {"cell": {"a": 5.781}, "sites": [["Mn", "4a", 0, 0, 0], ["Co", "4c", 0.25, 0.25, 0.25], ["Ni", "4d", 0.75, 0.75, 0.75], ["Ge", "4b", 0.5, 0.5, 0.5]], "relaxed_in": "r²SCAN", "starting_structure": "a calculated one from the Alexandria database"}, "ground_state": {"method": "r²SCAN", "program": "dft", "energy_above_hull_meV_per_atom": 13}, "notes_on_the_results": {"notes": ["By their coarse meshes of k-points, the list's energies can be several meV off.", "This is the lowest state found from ten collinear starts. The list's distances and energies, per Mn or Co or Ni atom, are from rougher runs with fewer k-points, on the structure relaxed from parallel spins. With the two compared states relaxed and with the full k-points, the best other state of short period (spins opposed in 1/4 of the Co–Mn pairs at 2.50 Å, half of Mn–Mn at 4.09 Å and half of Co–Co at 4.09 Å) lies 106 meV per Mn or Co or Ni atom higher. An order that turns over less often, as with two layers up and two down, or unevenly, as with one spin in four, lies closer to parallel spins, at +51 meV per Mn or Co or Ni atom in the rougher runs, but isn't counted as the best other state. At least one more order whose period is longer than the shortest in its direction lies closer too, and isn't counted either. The list leaves out further states, from +97 up.", "The minority spin has a gap of 0.50 eV, with the Fermi level within 0.05 eV of its upper edge."]}}